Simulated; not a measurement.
{"formula": "Li2SrSiSe4", "space_group": "I-42m", "property": "electric field gradients and quadrupole couplings", "method": {"name": "r²SCAN", "program": "dft", "known_error": "In our tests on 74 crystals, 83 quadrupole couplings of various elements lay typically 10% from the measured ones, and within 25% four times in five, though small ones can be far off."}, "notes": ["The gradients are for atoms at rest. Vzz is the tensor's principal value of largest size. A coupling is the size of eQVzz/h, for the isotope's tabulated quadrupole moment Q (Stone, IAEA, INDC(NDS)-0833, 2021).", "The remaining notes are on the crystal's structure and ground state.", "The gap in r²SCAN is typically 20 to 30% too narrow, by our tests."], "values": {"sites": {"Li": {"Vzz_1e21_V_per_m2": 0.169, "asymmetry": 0.0, "Vzz_axis": "along c", "isotope": "7Li", "quadrupole_coupling_size_MHz": 0.164, "highest_NQR_line_MHz": 0.082}, "Sr": {"Vzz_1e21_V_per_m2": -1.14, "asymmetry": 0.0, "isotope": "87Sr", "quadrupole_coupling_size_MHz": 8.43, "highest_NQR_line_MHz": 1.4}, "Si": {"Vzz_1e21_V_per_m2": 0.29, "asymmetry": 0.0}, "Se": {"Vzz_1e21_V_per_m2": 26.4, "asymmetry": 0.14}}}, "structure": {"cell": {"a": 6.855, "c": 8.077}, "sites": [["Li", "4d", 0, 0.5, 0.25], ["Sr", "2a", 0, 0, 0], ["Si", "2b", 0, 0, 0.5], ["Se", "8i", 0.1929, 0.1929, 0.3394]], "relaxed_in": "r²SCAN", "starting_structure": "a calculated one, made by putting other elements into a structure from the Materials Project or the Crystallography Open Database and relaxing it with the learned potential PET-OMat"}, "ground_state": {"method": "r²SCAN", "program": "dft", "energy_above_hull_meV_per_atom": 0, "magnetic_order": "none"}, "run_times": {"this_property": ["r²SCAN single point with electric field gradients (8 atoms, 192 k-points): 14 s on 4 vCPUs (Intel Xeon)."]}}